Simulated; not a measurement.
{"formula": "MgRh2Sn2", "space_group": "P4/mbm", "property": "optical response and colour of a metal", "method": {"name": "r²SCAN", "program": "dft", "known_error": "In our tests on 21 metals, its reflectance near 633 nm missed the measured one by 4 percentage points in the median, but by 19 to 28 in copper, TiN and AuAl₂, and in an earlier test by 38 in VN."}, "notes": ["The spectrum is that of independent particles, without local fields or spin–orbit coupling. The free electrons' damping isn't calculated, but taken as 0.1 eV. The transitions between bands are smeared by 0.1 eV, and their lifetimes, which would smooth peaks and dips, are left out.", "A reflectance is a flat surface's at normal incidence, and the colour is that of its mirror reflection in daylight. They and ε are means over polarisations. The film is free-standing and has that mean ε, and the sunlight is AM1.5G. The sphere is far smaller than the wavelength, and a value for a range is a mean over photon energy.", "The lowest plasmon is taken as the first energy at which ε₁ rises through zero with an ε₂ under 2, or under 5 if that zero is sharp. The strongest peak of energy loss can lie far higher. Over 8 eV ε₁ often grazes zero, so the plasmon can be many eV wide, and another zero could have counted. Its energy hasn't been tested against measurement."], "values": {"unscreened_plasma_energy_of_free_electrons_eV": 3.49, "least_unscreened_plasma_energy_over_polarisations_eV": 3.17, "polarisation_of_plasmon_and_onset": "along c", "lowest_plasmon_eV": 11.22, "interband_onset_eV": null, "reflectance_percent": {"450 nm": 43, "550 nm": 48, "633 nm": 50, "650 nm": 50}, "permittivity_at_633_nm": {"ε1": 2.5, "ε2": 18}, "interband_ε2": {"0.5 eV": 81, "0.75 eV": 27, "1 eV": 19, "1.25 eV": 23, "1.5 eV": 25, "2 eV": 18, "3 eV": 10, "5 eV": 13}, "colour_CIELAB": {"L*": 75, "a*": 0, "b*": 7, "C*": 7}, "sunlight_absorbed_by_an_opaque_piece_percent": 47, "daylight_through_a_10_nm_film_percent": 29, "width_of_hyperbolic_range_eV": 0.0, "absorption_of_a_small_sphere_in_water_um2_per_um3": {"400 to 700 nm": 17, "700 to 1350 nm": 5.9}, "mean_interband_ε2_from_800_to_2500_nm": 29}, "structure": {"cell": {"a": 7.231, "c": 3.44}, "sites": [["Mg", "2a", 0, 0, 0], ["Rh", "4g", 0.1445, 0.6445, 0], ["Sn", "4h", 0.3467, 0.8467, 0.5]], "relaxed_in": "r²SCAN", "starting_structure": "a calculated one from the Alexandria database"}, "ground_state": {"method": "r²SCAN", "program": "dft", "energy_above_hull_meV_per_atom": 93, "magnetic_order": "none"}, "notes_on_the_results": {"notes": ["The free electrons' plasma energy is 3.49 eV (3.2 across c and 4.0 along c). The plasmon is given for light polarised along c, where the crystal conducts best. That polarisation's ε₁ first rises through zero at 1.22 eV, but with an ε₂ of 21 that is too damped to count as a plasmon. The lowest zero that is sharp, or has little loss, is the plasmon at 11.22 eV.", "Up to 8 eV, the mean ε₂ of the transitions between bands has local peaks of 26 at 1.4 eV and 14 at 5.3 eV. For light polarised along c, the ε₂ of the transitions between bands is already over 1 at 0.3 eV, the lowest energy that is looked at, so no onset is given. A clear window, in which it stays under 1 just above the plasmon, is looked for only where the plasmon lies under 5 eV.", "At 633 nm, by axis, ε is 4.4 + 21i across c and −1.5 + 11i along c. Depending on the polarisation, it reflects 52% across c and 47% along c, a contrast of 5 points.", "The absorption of a small sphere of it in water has no strong, clear peak between 0.5 and 5 eV, but rises to 38 μm² per μm³ by 5 eV. The sphere's plasmon needs ε₁ near −3.5 and a small ε₂.", "From 1.32 eV to 2.10 eV, ε₁ is negative for one polarisation and positive for another, and that is the widest of several such stretches. But to count as hyperbolic it has to be larger in size than ε₂ in both, and no such range is 0.05 eV wide. Within that stretch it comes nearest at 1.84 eV, where ε is 4.9 + 20i across c and −3.1 + 12i along c."]}, "run_times": {"this_property": ["r²SCAN single point with independent-particle optics (10 atoms, 350 k-points, 175-point k-mesh for the optics, 146 bands, k·p interpolation between the k-points): 85 s on 4 vCPUs (Intel Xeon)."]}}